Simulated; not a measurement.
{"property": "capture of carriers at a defect's level", "host": "β-Si₃N₄", "formula": "Si3N4", "space_group": "P6_3/m", "defect": "Se on a site of N", "symbol": "Se_N", "level": "(-2/-3)", "lies_on": "site 2 of N's 2 kinds (3 Si at a mean 1.74 Å in the crystal)", "series": ["Capture at the levels of Se_N in β-Si₃N₄", "Capture at the (-2/-3) level of Se_N in β-Si₃N₄, alone and with a neighbouring defect", "Capture at the (-2/-3) level of defects on a site of N in β-Si₃N₄", "Capture at the (-2/-3) level of Se on an anion's site, in several hosts"], "method": "Every value is calculated by DFT, and not measured, in our plane-wave PAW DFT code. Each is under its method's name: the screened hybrid HSE06; DD-r²SCAN, which is r²SCAN with a share of 1/ε∞ = 0.248 of unscreened exact exchange; the middle-range hybrid HISS; or plain r²SCAN, whose gap is too narrow. The cell has 168 sites, on r²SCAN's lattice, with one mean-value k-point and smooth cutoffs centred on 480 eV (HSE06 and HISS) and 510 eV (DD-r²SCAN and r²SCAN). Each charge's start came from a search of many sites, shapes and spins in r²SCAN and HSE06. HSE06 relaxed those starts. To find two states that a downhill path joins, one charge's structure is then given the other charge and relaxed. Each method relaxed both states at those spins, and followed each along the line through the minima, with closed shells kept unpolarised. Lower electronic states were searched for at both minima's structures, and not at the other points. The points take a looser SCF tolerance than the default, which moved a test's energy by under 0.2 meV. Where the carrier leaves its orbital on the defect, the difference of the two curves is extended as a straight line. Levels have Kumagai and Oba's correction (Phys. Rev. B 89, 195205), and count from that method's own band edges. The ions beyond the cell are added, as a second vibration that a point charge displaces, to the relaxation energies, Huang–Rhys factors, light, barriers and cross-sections. Cross-sections follow Alkauskas, Yan and Van de Walle (Phys. Rev. B 90, 075202), on each method's anharmonic curves. All take HSE06's electron–phonon coupling with the bands within 26 meV of the edge, uncorrected for the cell's charge, and a point charge's Sommerfeld factor at HSE06's harmonic mean mass. That analysis is by our own code. There is no spin–orbit coupling, dispersion term, vibrational entropy or narrowing of the gap by vibrations.", "lab_check": {"result": "This kind missed most of the marks that were set before it was compared with measurements. Only its levels passed. The figures are HSE06's, mostly for Si, Ge and GaN, and no gate oxide or silicon nitride was checked.", "levels": "Passed in HSE06 and DD-r²SCAN, and missed in the other two. 55 of 57 were found, and missed by 0.13 eV on average (10% of the gap), and by up to 0.67. DD-r²SCAN's missed by 0.13, HISS's by 0.18 and r²SCAN's by 0.28. Differences within a host missed by 0.14 eV, which is 90% of their mean size, though those over 0.2 eV had the right sign in 93% of pairs. The only three in oxides (Ga₂O₃ and ZnO) were all about 0.4 eV too shallow (34 to 71% of their depth). HSE06's gaps of GaN and AlN are 8% too narrow, and the other hybrids' 5 to 16% too wide. Oxides' gaps may be further off.", "relaxation_energies": "Missed. 20 were too large by 0.17 eV on average (53% of the measured mean), as an offset and not a factor, and the other hybrids' were larger still. In GaN about 0.07 eV of that comes from how the measured ones are defined. Changes within a host were good to 28%, and those over 0.1 eV had the right sign in 96% of pairs. Ten phonon energies were 37% too low, largely as they leave out the ions beyond the cell.", "light": "Missed. All 16 energies were too low, by 0.45 eV on average (17%; DD-r²SCAN's missed by 12% and HISS's by 11%) and by up to 1.3 in ZnO, though changes over 0.2 eV within a host all had the right sign. Ten widths in GaN were within 11% on average, but their order was unreliable.", "cross_sections": "Missed badly. 30 of 44 got a value. The 16 that release under three times their relaxation energy were off by a median factor of 10, and by up to 10⁵. The other 14 were off by a median factor of about 6,000, and by up to 10¹⁰ or more, nearly all too low, as were all 7 at attractive centres.", "barriers": "Missed. The cross-sections' own had a value for only 11, which missed by 0.02 eV on average, or as much as their size. Of the 16 classical barriers on the curves, 8 were under 0.1 eV, and the rest were 0.12 to 2.3 eV. So a high barrier or a small cross-section here doesn't show that the real capture is slow."}, "known_error": "A random sample, of 69 levels of 25 defects, was repeated in HSE06 in a cell about twice as large, at one k-point. In gaps over 2 eV the levels moved by 0.3% of the gap on average, the relaxation energies by 1.5% of their mean and the barriers by 5% of theirs. In narrower gaps those were 1.3%, 7% and 27%, the last mostly in a few cases. Cross-sections typically moved under twofold, but at worst by over 10⁵ (in Ge). By the later, fuller set of those repeats, about one in nine distances between the minima, and one in seven Huang–Rhys factors, moved by 10% or more. Searching 26 crossings in all coordinates changed their barriers by about 20% of their mean, and lowered 5 by over 0.1 eV. In a small cell, VASP's HSE06 repeated 172 sums of the two relaxation energies to 0.3% of their mean in the wider gaps, and to 0.5% in the narrower. In one more it ended in another electronic state, and was 55% higher. A barrier that rests on an extended curve is rough. Searching 47 defects again, with three times the random moves, found a state that was over 0.1 eV lower at 5 of their 154 stable charges (3%), all in oxides.", "definitions": "Q is the mass-weighted distance along the straight line from the higher charge's minimum (x = 0) to the lower's (x = 1). A charge's relaxation energy is its energy at the other's structure above its own minimum. Its phonon energy is from the cell's curvature along Q about that minimum, and its Huang–Rhys factor counts the phonons in its relaxation. A barrier on the curves is the least classical energy at which the two states meet, with the carrier at its band's edge. Tunnelling or a crossing off the line can make a real activation energy far lower, and a repulsive centre's field adds to it. Marcus's is (released − λ)²/4λ, for the mean relaxation energy λ, where the two are within twofold. A capture is inverted if it releases more than the final charge's relaxation energy. Light's energies are vertical ones, between the level and that band's edge. They're given where they lie in the gap and both charges keep the carrier on the defect, and don't show that it glows. A width is at half height, for a Gaussian. It takes one vibration along the line for all those in the cell, and so is narrower than they would give wherever soft and stiff ones both take part. A cross-section is for direct capture by many phonons alone, into one final structure, and is the coefficient over √(3kT/m), with the density-of-states mass. It leaves out capture through excited or hydrogen-like states, other vibrations, Auger capture and light, so a real one can be far larger. The carrier is taken to be in its band, though many oxides trap holes by themselves. A host's atom between the sites, with an empty site beside it, has sometimes just swung aside by about 1 Å, with its bonds whole. A small v is a vacancy.", "notes_with_values_in_HSE06_unless_they_name_another_method": ["Some of these results are doubtful; see the notes after them."], "band_gap_eV": {"HSE06": 5.77, "DD-r²SCAN": 6.95, "HISS": 6.62, "r²SCAN": 4.99}, "level_above_valence_band_eV": {"HSE06": 4.42, "DD-r²SCAN": 5.15, "HISS": 5.09, "r²SCAN": 3.87}, "distance_between_the_minima_u½Å": {"HSE06": 7.07, "DD-r²SCAN": 7.1, "HISS": 7.28, "r²SCAN": 6.97}, "longest_move_of_an_atom_Å": {"HSE06": 0.59, "DD-r²SCAN": 0.61, "HISS": 0.62, "r²SCAN": 0.59}, "part_of_each_relaxation_energy_from_ions_beyond_the_cell_eV": 0.21, "states": [{"charge": -2, "net_spin_μB": 1, "structure_in_HSE06": "One Se lies between the sites, with 5 Si at 2.33 to 3.01 Å and 5 N at 2.78 to 3.01 Å. A 3-fold site of N is empty, 1.99 Å from the Se.", "relaxation_energy_eV": {"HSE06": 1.37, "DD-r²SCAN": 1.51, "HISS": 1.56, "r²SCAN": 1.34}, "phonon_energy_meV": {"DD-r²SCAN": 30, "HISS": 30}, "Huang_Rhys_factor": {"DD-r²SCAN": 45.0, "HISS": 46.0}}, {"charge": -3, "net_spin_μB": 0, "structure_in_HSE06": "One Se lies between the sites, with 5 Si at 2.30 to 2.91 Å and 6 N at 2.66 to 2.93 Å. A 3-fold site of N is empty, 2.27 Å from the Se. Of the host's other atoms, these have drawn together: Si–Si from 3.05 to 2.48 Å and Si–Si from 3.05 to 2.48 Å.", "relaxation_energy_eV": {"HSE06": 1.05, "DD-r²SCAN": 1.1, "HISS": 1.15, "r²SCAN": 1.01}, "phonon_energy_meV": {"DD-r²SCAN": 31, "HISS": 32}, "Huang_Rhys_factor": {"DD-r²SCAN": 30.0, "HISS": 31.0}}], "electron_capture": {"reaction": "Se_N(-2) + e⁻ → Se_N(-3)", "centre": "repulsive", "energy_released_eV": {"HSE06": 1.34, "DD-r²SCAN": 1.8, "HISS": 1.53, "r²SCAN": 1.12}, "barrier_rests_on_an_extended_curve_in": "DD-r²SCAN and HISS", "Marcus's_barrier_eV": {"HSE06": 0.0, "DD-r²SCAN": 0.05, "HISS": 0.01, "r²SCAN": 0.0}, "emitted_light_eV": {"HSE06": 0.3, "DD-r²SCAN": 0.7, "HISS": 0.38, "r²SCAN": 0.11}, "absorbed_light_that_frees_the_carrier_eV": {"HSE06": 2.71, "DD-r²SCAN": 3.31, "HISS": 3.09, "r²SCAN": 2.46}}, "hole_capture": {"reaction": "Se_N(-3) + h⁺ → Se_N(-2)", "centre": "attractive", "energy_released_eV": {"HSE06": 4.42, "DD-r²SCAN": 5.15, "HISS": 5.09, "r²SCAN": 3.87}, "barrier_rests_on_an_extended_curve_in": "DD-r²SCAN and HISS", "barrier_on_the_curves_eV": {"DD-r²SCAN": "over 2.5", "HISS": "over 2.5"}, "Marcus's_barrier_eV": {"HSE06": 2.14, "DD-r²SCAN": "over 2.5", "HISS": "over 2.5", "r²SCAN": 1.54}, "emitted_light_eV": {"HSE06": 3.06, "DD-r²SCAN": 3.64, "HISS": 3.53, "r²SCAN": 2.52}, "its_width_at_0_K_eV": {"DD-r²SCAN": 0.47, "HISS": 0.47}, "absorbed_light_that_frees_the_carrier_eV": {"HSE06": 5.47, "DD-r²SCAN": 6.25, "HISS": 6.24, "r²SCAN": 4.88}}, "agreement_between_methods": {"the_level_lies": {"in the gap's upper half": "HSE06, DD-r²SCAN, HISS and r²SCAN"}, "the_lower_barrier_on_the_curves_is": {"the electron's": "DD-r²SCAN and HISS"}, "the_electron's_capture_is": {"inverted": "HSE06, DD-r²SCAN, HISS and r²SCAN"}, "the_hole's_capture_is": {"inverted": "HSE06, DD-r²SCAN, HISS and r²SCAN"}, "range_of_λ_among_the_hybrids_as_percent_of_its_mean": 4}, "atoms_in_HSE06": {"orbital_that_takes_the_carrier": "By Löwdin's projections at x = 1 and one k-point, which can make like atoms differ, it has 32% on Se1 (mostly p), 17% on Si1 (mostly p), 17% on Si2 (mostly p) and 10% on Si3 (mostly p), and 1% on the half of the atoms that is furthest from the defect.", "bonds_and_near_distances_that_change_most_Å_from_-2_to_-3": ["Si2–Si1 2.450 → 3.034", "Si2–Si3 3.040 → 2.484", "Si1–Se1 2.359 → 2.906", "Si1–Si3 2.980 → 2.482", "Si4–Se1 2.752 → 2.374", "Si5–Se1 3.102 → 2.797"], "columns": "atom | place at x = 0, in Å from the defect's middle | move to x = 1, in Å | moments at x = 0 and 1, in μB | Bader charges likewise", "nearest_atoms": ["Se1 | 0.40 -0.90 0.18 | 0.25 -0.22 -0.34 | 0.14 0.00 | -1.19 -1.28", "Si1 | 0.47 1.30 1.04 | -0.24 0.03 0.31 | 0.10 0.00 | 2.45 1.91", "Si2 | 0.44 1.43 -1.41 | -0.21 -0.10 -0.28 | 0.09 0.00 | 2.06 1.91", "Si3 | -1.80 -0.20 -0.16 | 0.50 0.31 -0.01 | 0.29 0.00 | 2.42 2.43", "Si4 | 2.86 0.27 -0.17 | -0.24 -0.07 0.01 | 0.02 0.00 | 3.16 3.09", "N1 | -3.21 0.90 -0.18 | 0.18 0.05 0.02 | 0.07 0.00 | -2.40 -2.35", "Si5 | 0.81 -3.95 -0.17 | 0.01 0.04 0.00 | 0.00 0.00 | 3.18 3.15"]}, "host_crystal": {"primitive_cell_Å": ["0.0000 0.0000 -2.9061", "3.8027 -6.5865 0.0000", "-7.6055 0.0000 0.0000"], "supercell_matrix": [[0, 2, 1], [0, 1, -1], [-4, -1, 0]], "nearest_image_Å": 13.2, "means_over_directions_in_r²SCAN": {"optical_permittivity": 4.02, "static_permittivity": 7.75, "mean_longitudinal_optical_phonon_meV": 130}, "masses_of_one_band_and_valley_in_HSE06": {"electron": {"density_of_states": 0.71, "harmonic_mean": 0.47}, "hole": {"density_of_states": 1.0, "harmonic_mean": 0.96}}}, "notes_on_the_results": {"notes_with_values_in_HSE06_unless_they_name_another_method": ["In Se_N(-2), Se has left its site.", "Se_N(-2) is never the lowest charge (a negative U), by at least 0.15 eV: -1 and -3 are equal at 4.58 eV from the valence band's edge, though their lowest states and its own aren't all on one kind of site.", "In Se_N(-3), Se has left its site.", "In HSE06 and r²SCAN the two states didn't keep one localised orbital and their own minima along the line, so there are no curves.", "In DD-r²SCAN and HISS the carrier changes its orbital on the defect between the minima. The curves keep to one orbital, so barriers beyond that change are less sure.", "In DD-r²SCAN and HISS an atom moves by over 0.6 Å, so one straight vibration describes the change only roughly."]}, "run_times": ["HSE06 relaxation and search for lower electronic states in our DFT code, 3 runs (168 atoms): 16 to 36 s each on one H200.", "HSE06 in our DFT code: both charges' relaxations, the points of both curves, and the searches for lower electronic states (168 atoms): 133 s on one H200.", "HSE06 relaxation of the perfect supercell, and band edges in the primitive cell, in our DFT code (168 atoms): 27 s on one H200.", "HSE06 electron–phonon couplings with the band edges in our DFT code (168 atoms): 90 s on one H200.", "DD-r²SCAN in our DFT code: both charges' relaxations, the points of both curves, and the searches for lower electronic states (168 atoms): 231 s on one H200.", "DD-r²SCAN relaxation of the perfect supercell, and band edges in the primitive cell, in our DFT code (168 atoms): 17 s on one H200.", "HISS in our DFT code: both charges' relaxations, the points of both curves, and the searches for lower electronic states (168 atoms): 266 s on one H200.", "HISS relaxation of the perfect supercell, and band edges in the primitive cell, in our DFT code (168 atoms): 37 s on one H200.", "r²SCAN in our DFT code: both charges' relaxations, the points of both curves, and the searches for lower electronic states (168 atoms): 755 s on 32 vCPUs (AMD EPYC).", "r²SCAN relaxation of the perfect supercell, and band edges in the primitive cell, in our DFT code (168 atoms): 12 s on 32 vCPUs (AMD EPYC)."]}